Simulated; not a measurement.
{"formula": "Y6RhSn2", "space_group": "P-62m", "property": "orbital make-up of the electronic states", "method": {"name": "r²SCAN, with Löwdin's projections of the states", "program": "our DFT code", "known_error": "In our tests on 61 crystals, our DFT code and VASP agreed within 0.05 eV on a centre and 1 point on a share nine times in ten, but another choice of orbitals often changes a share by 10 to 60% of itself, and typically moves a centre by 0.1 eV, or by 0.3 for an early metal's d and 0.7 for a metal's p."}, "notes": ["Our DFT code projects the states on free atoms' orbitals, made orthogonal by Löwdin's method, and our own script averages over energy, so counts and shares are approximate.", "A shell's centre is the mean energy of the middle 80% of its filled states, over all its element's atoms, and its marks are the means around their 10% and 90% points. Its count includes its share of the bonds, so a formally empty shell has one too.", "Energies are from the Fermi level, and states are counted down to −12 eV, or −17 for Y 4d, Sn 5s and Sn 5p. A shell may have gaps between its marks, so its centre is a mean and needn't be a level. Weight in a distant band can pull a mark far out, and the centre too.", "Densities of states are of both spins, and are converged to about 5%, except beside narrow peaks and in dips. Those at the Fermi level are averaged over about 0.1 eV, so beside a steep edge they take in its tail.", "The rest of the states lies in shells that aren't named, such as most elements' outer s, or in no orbital, as between the atoms. Most metals' empty p shells aren't projected on, so their neighbours' counts and shares take in part of that weight.", "The d shell of Y is wide enough to take in part of the neighbours' states, so its weight in the filled states and at the Fermi level can be too high.", "These states are calculated without spin–orbit coupling, which would split Sn 5p.", "The remaining notes are on the crystal's structure and ground state.", "r²SCAN can give a metal moments that are too large, or that the real one lacks, and can choose the wrong order."], "structure": {"cell": {"a": 8.385, "c": 4.098}, "sites": [["Y", "3f", 0.4039, 0, 0], ["Y", "3g", 0.7587, 0, 0.5], ["Rh", "1a", 0, 0, 0], ["Sn", "2d", "1/3", "2/3", 0.5]], "relaxed_in": "r²SCAN", "starting_structure": "a calculated one from the Alexandria database"}, "values": {"filled_shells": {"Y 4d": {"electrons_per_atom": 2.0, "centre_eV": -1.51, "lower_mark_eV": -4.0, "upper_mark_eV": -0.2}, "Rh 4d": {"electrons_per_atom": 8.4, "centre_eV": -2.44, "lower_mark_eV": -3.0, "upper_mark_eV": -1.8}, "Sn 5s": {"electrons_per_atom": 1.4, "centre_eV": -7.37, "lower_mark_eV": -7.9, "upper_mark_eV": -5.6}, "Sn 5p": {"electrons_per_atom": 3.2, "centre_eV": -2.0, "lower_mark_eV": -3.4, "upper_mark_eV": -0.6}}, "states_at_the_fermi_level_per_eV_per_atom": 0.73, "mean_states_per_eV_per_atom_in_ranges_from_the_fermi_level": {"−1.5 to 0 eV": 0.7, "−0.3 to 0 eV": 1.01, "0 to 0.3 eV": 0.56, "0 to 1.5 eV": 0.84}, "shares_at_the_fermi_level_percent": {"Y 4d": 71, "Sn 5p": 11, "Rh 4d": 5, "the rest": 13}, "states_at_the_fermi_level_per_eV_per_atom_of_its_element": {"Y 4d": 0.77, "Rh 4d": 0.36, "Sn 5s": 0.015, "Sn 5p": 0.35}}, "ground_state": {"method": "r²SCAN", "program": "our DFT code", "energy_above_hull_meV_per_atom": 50, "magnetic_order": "ferromagnetic"}, "notes_on_the_results": {"notes": ["Within 1.5 eV of the Fermi level the density of states, per eV and atom and averaged over about 0.1 eV, is highest (1.24) at +0.70 eV. Within 1.5 eV of the Fermi level it is lowest (0.21) at −1.30 eV."]}, "run_times": {"this_property": ["Our DFT code, r²SCAN single point with density of states (9 atoms, 225 k-points, 1,296-point k-mesh for the density of states, spin-polarised): 61 s on 16 vCPUs (AMD EPYC)."]}}